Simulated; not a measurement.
{"material": "amorphous Ta₆₄Hf₃₆ oxide", "family": "amorphous high-κ oxides", "design": {"base": "Hf", "second": "Ta", "second_percent": 64, "third": null, "third_percent": 0, "fourth": null, "fourth_percent": 0, "nitrogen": 0}, "nominal_atomic_percent": {"Hf": 10.84, "O": 69.88, "Ta": 19.28}, "method": "One cell of this glass, which learned potentials quenched from the melt and DFT then relaxed. One cell's values scatter about the glass's. Springs kept the hot anions from pairing. So fast a quench leaves more disorder than a real glass has, and the composition may really crystallise or unmix. VASP then calculated the cells in r²SCAN+rVV10 at one k-point, without spin. A learned potential proposes how the ions follow a strain or a field, and directions in which it slides are pinned. That can leave one cell's modulus a fifth too high. The moduli are Voigt's averages, an upper bound. Neighbours are counted within 1.32 times the cation's usual distance to its three nearest anions, and their means are over the cations. The mean bond length averages each kind of bond's median. The formation energy is from the elements' crystals and molecules, with no correction. The electrons' responses are plain r²SCAN's. The spectrum is of independent electrons on a finer mesh, with the empty bands raised by HSE06's shift. Tauc's line is fitted where α is 30,000 to 200,000 per cm, and no gap is given where it ends well below the cells' lowest transitions. The index is at 633 nm, from ε∞ in a finite field, with that spectrum's dispersion.", "check_against_measurements": {"summary": "Against measurements on dense films and bulk glasses of oxides and oxynitrides, this method's mean error, and its root-mean-square error in a change, were: density 1% low and 5% (45 cases); Young's modulus 18% low and 21% (29 cases); index 1% high and 3% (34 cases); dielectric constant κ 3% low and 37% (76 cases); Tauc gap 13% low and 23% (31 cases, and 1 with no value). Over amorphous materials of all sorts, they were 1% high and 2% for 50 bond lengths, and 1% high and 13% for 53 coordination numbers. No formation energy or thermal conductivity was compared.", "properties": {"density": {"bar": "met", "least_change_taken_as_resolved": "12%"}, "Young's modulus": {"bar": "missed, with an error in a change of 21% (23% among films), against a bar of 11% and 64% for predicting no change", "least_change_taken_as_resolved": "26%"}, "refractive index": {"bar": "missed, with an error in a change of 4.1% among films, against a bar of 3.5% and 19% for predicting no change", "least_change_taken_as_resolved": "7%"}, "dielectric constant κ": {"bar": "missed, with an error in a change of 37% (45% among films), against a bar of 15% and 90% for predicting no change", "least_change_taken_as_resolved": "57%"}, "Tauc gap": {"bar": "missed, with an error in a change of 23%, against a bar of 9% and 39% for predicting no change", "least_change_taken_as_resolved": "26%"}, "mean bond length": {"bar": "missed, with an error in a change of 2.7% among films, against a bar of 2% and 22% for predicting no change", "least_change_taken_as_resolved": "4%"}, "mean coordination number": {"bar": "missed, with an error in a change of 13% (15% among films), against a bar of 10% and 69% for predicting no change", "least_change_taken_as_resolved": "17%"}}}, "atoms_in_the_cell": {"Hf": 11, "O": 67, "Ta": 18}, "density_g_per_cm3": 7.583, "youngs_modulus_gpa": 99.633, "mean_coordination": 5.724, "mean_bond_length_angstrom": 2.009, "formation_energy_ev_per_atom": -3.24, "static_dielectric_constant": 14.323, "refractive_index": 2.022, "tauc_gap_ev": 4.651, "bulk_modulus_gpa": 76.697, "shear_modulus_gpa": 38.813, "electronic_dielectric_constant": 3.94, "hse06_gap_between_levels_at_gamma_ev": 4.605, "failures": [], "structure_from_the_learned_potential": {"cubic_cell_side_angstrom": 11.193, "positions_angstrom": {"Hf": [[8.246, 7.156, 9.075], [6.799, 5.275, 3.807], [7.411, 1.395, 6.695], [3.931, 7.094, 2.165], [0.617, 2.735, 10.836], [8.258, 10.662, 1.666], [1.697, 10.664, 10.722], [3.134, 9.029, 7.77], [9.913, 4.615, 2.273], [4.936, 9.434, 10.591], [1.176, 0.681, 7.602]], "O": [[5.38, 6.781, 3.611], [8.693, 3.456, 1.11], [1.212, 8.68, 4.254], [6.241, 7.558, 9.626], [9.788, 3.196, 9.861], [9.165, 1.29, 5.638], [1.686, 10.54, 5.876], [7.37, 1.985, 10.119], [8.097, 5.473, 10.149], [5.623, 2.667, 7.193], [0.559, 1.964, 4.313], [7.943, 4.788, 5.431], [9.217, 7.974, 7.282], [5.473, 5.371, 5.73], [4.809, 7.948, 0.696], [4.369, 2.157, 9.924], [8.394, 7.144, 4.762], [0.937, 0.887, 0.757], [6.189, 8.227, 5.651], [0.852, 9.046, 0.274], [11.163, 2.309, 7.171], [9.396, 3.319, 3.774], [8.929, 0.526, 8.21], [10.656, 6.152, 1.128], [4.413, 10.465, 8.699], [0.253, 5.144, 3.595], [9.156, 0.123, 11.124], [1.397, 8.11, 7.197], [6.885, 0.864, 2.23], [6.689, 10.397, 11.115], [11.173, 2.939, 1.654], [4.388, 2.293, 1.859], [10.398, 4.437, 6.158], [3.59, 8.121, 9.532], [3.912, 5.39, 10.461], [3.711, 8.975, 5.77], [1.828, 10.23, 8.756], [0.882, 4.044, 9.143], [6.441, 0.521, 8.27], [2.92, 6.392, 4.74], [8.221, 5.614, 2.57], [5.667, 4.985, 8.533], [9.291, 8.878, 1.454], [1.592, 11.061, 3.069], [8.122, 9.445, 9.003], [9.893, 7.75, 10.063], [10.952, 7.022, 5.44], [4.15, 7.005, 7.383], [6.085, 3.505, 3.456], [3.034, 1.324, 7.38], [6.041, 3.962, 0.203], [4.179, 0.388, 3.972], [3.686, 8.902, 3.168], [9.661, 9.46, 5.328], [7.395, 9.556, 3.216], [9.912, 5.723, 8.135], [1.883, 7.006, 2.264], [7.599, 6.14, 7.387], [9.852, 0.328, 2.614], [0.976, 1.207, 9.55], [6.415, 1.392, 5.002], [4.032, 5.079, 1.893], [10.914, 10.326, 7.328], [8.124, 3.248, 7.456], [7.555, 10.373, 6.261], [2.336, 3.376, 0.202], [3.514, 10.521, 0.149]], "Ta": [[9.287, 6.101, 6.22], [9.044, 9.947, 7.386], [10.279, 2.68, 5.232], [6.595, 4.411, 7.021], [7.784, 3.731, 10.786], [1.239, 6.655, 3.965], [4.704, 6.485, 9.271], [10.512, 3.892, 8.257], [4.638, 1.312, 8.382], [0.28, 1.175, 2.547], [4.142, 3.723, 0.632], [2.914, 10.225, 4.184], [4.613, 7.187, 5.48], [5.615, 1.664, 3.291], [0.345, 8.954, 5.941], [7.828, 0.195, 9.831], [7.784, 8.927, 4.859], [10.564, 7.915, 0.539]]}}, "structure_relaxed_by_dft": {"cubic_cell_side_angstrom": 11.128, "positions_angstrom": {"Hf": [[8.176, 7.201, 9.024], [6.813, 5.279, 3.814], [7.368, 1.457, 6.706], [3.92, 6.984, 2.071], [0.532, 2.67, 10.774], [8.241, 10.542, 1.682], [1.718, 10.578, 10.645], [3.1, 8.991, 7.65], [9.832, 4.578, 2.231], [4.927, 9.379, 10.465], [1.197, 0.702, 7.534]], "O": [[5.317, 6.72, 3.592], [8.547, 3.44, 1.122], [1.244, 8.608, 4.188], [6.212, 7.674, 9.497], [9.701, 3.18, 9.852], [9.102, 1.318, 5.639], [1.767, 10.447, 5.845], [7.276, 1.968, 10.11], [8.052, 5.52, 10.104], [5.607, 2.712, 7.307], [0.567, 1.965, 4.288], [7.912, 4.742, 5.466], [9.208, 7.989, 7.221], [5.438, 5.281, 5.725], [4.711, 7.555, 0.358], [4.294, 2.147, 9.965], [8.329, 7.086, 4.718], [0.863, 0.814, 0.733], [6.162, 8.127, 5.682], [0.904, 8.952, 0.262], [11.099, 2.315, 7.129], [9.283, 3.312, 3.754], [8.893, 0.578, 8.181], [10.645, 6.022, 1.027], [4.41, 10.391, 8.674], [0.225, 5.087, 3.576], [9.14, 0.129, 11.105], [1.372, 8.058, 7.141], [6.938, 0.86, 2.272], [6.669, 10.3, 11.079], [11.018, 2.868, 1.642], [4.388, 2.218, 1.842], [10.375, 4.443, 6.127], [3.447, 8.131, 9.448], [3.726, 5.219, 10.326], [3.71, 8.869, 5.63], [1.832, 10.19, 8.666], [0.849, 3.995, 9.122], [6.408, 0.51, 8.247], [2.884, 6.284, 4.776], [8.189, 5.641, 2.528], [5.662, 5.113, 8.577], [9.293, 8.766, 1.498], [1.63, 11.006, 3.047], [8.109, 9.443, 8.937], [9.851, 7.763, 9.995], [10.885, 7.006, 5.371], [4.15, 6.996, 7.41], [6.107, 3.532, 3.365], [3.07, 1.341, 7.336], [5.953, 4.005, 0.141], [4.244, 0.339, 3.94], [3.695, 8.856, 2.942], [9.591, 9.427, 5.253], [7.273, 9.44, 3.168], [9.864, 5.723, 8.088], [1.891, 6.913, 2.223], [7.567, 6.194, 7.336], [9.8, 0.239, 2.685], [0.97, 1.178, 9.478], [6.341, 1.524, 5.048], [3.971, 4.993, 1.859], [10.869, 10.336, 7.206], [8.114, 3.297, 7.548], [7.486, 10.361, 6.193], [2.243, 3.277, 0.29], [3.526, 10.406, 0.194]], "Ta": [[9.26, 6.09, 6.19], [8.994, 9.96, 7.3], [10.223, 2.699, 5.19], [6.559, 4.474, 7.09], [7.708, 3.754, 10.701], [1.243, 6.585, 3.936], [4.602, 6.533, 9.431], [10.411, 3.876, 8.217], [4.623, 1.334, 8.396], [0.268, 1.131, 2.538], [4.068, 3.626, 0.583], [2.969, 10.119, 4.082], [4.581, 7.072, 5.507], [5.633, 1.687, 3.263], [0.349, 8.926, 5.869], [7.809, 0.202, 9.811], [7.7, 8.868, 4.828], [10.552, 7.822, 0.53]]}}, "run_times": ["melt and quench on the learned potential PET-MAD-S 1.6, 3 runs (103 atoms): 5,179 to 5,511 s each on 4 vCPUs (AMD EPYC).", "r²SCAN+rVV10 relaxation in VASP, 6 runs (96 to 103 atoms): 617 to 3,666 s each on 16 vCPUs (AMD EPYC, Intel Xeon).", "r²SCAN response to a field in VASP, 4 runs (96 to 103 atoms): 1,430 to 2,999 s each on 16 vCPUs (AMD EPYC, Intel Xeon).", "r²SCAN+rVV10 force constants in VASP, 4 runs (96 to 103 atoms): 521 to 688 s each on 16 vCPUs (AMD EPYC, Intel Xeon).", "r²SCAN+rVV10 elastic constants in VASP, 6 runs (96 to 103 atoms): 756 to 1,536 s each on 16 vCPUs (AMD EPYC, Intel Xeon).", "HSE06 levels in VASP, 4 runs (96 to 103 atoms): 268 to 416 s each on 16 vCPUs (AMD EPYC, Intel Xeon).", "r²SCAN optical spectrum in VASP, 4 runs (96 to 103 atoms): 710 to 1,037 s each on 16 vCPUs (AMD EPYC, Intel Xeon).", "melt and quench on the learned potential PET-MAD-S 1.6 (with VASP's single points, to correct its pressure), 3 runs (96 to 103 atoms): 7,442 to 8,155 s each on 4 vCPUs (AMD EPYC).", "r²SCAN response to a field in VASP (again, by damped steps, as the Born charges had missed their sum rule) (96 atoms): 2,935 s on 16 vCPUs (AMD EPYC)."]}